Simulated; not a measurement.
{"material": "amorphous Al₇₇La₂₃ oxynitride with 17% N", "family": "amorphous high-κ oxides", "design": {"base": "Al", "second": "La", "second_percent": 23, "third": null, "third_percent": 0, "fourth": null, "fourth_percent": 0, "nitrogen": 17}, "nominal_atomic_percent": {"Al": 32.32, "La": 9.65, "N": 9.86, "O": 48.16}, "method": "One cell of this glass, which learned potentials quenched from the melt and DFT then relaxed. One cell's values scatter about the glass's. Springs kept the hot anions from pairing. So fast a quench leaves more disorder than a real glass has, and the composition may really crystallise or unmix. VASP then calculated the cells in r²SCAN+rVV10 at one k-point, without spin. A cell counts as relaxed if no force is over 0.15 eV/Å. A learned potential proposes how the ions follow a strain or a field, and directions in which it slides are pinned. That can leave one cell's modulus a fifth too high. The moduli are Voigt's averages, an upper bound. Neighbours are counted within 1.32 times the cation's usual distance to its three nearest anions, and their means are over the cations. The mean bond length averages each kind of bond's median. The formation energy is from the elements' crystals and molecules, whose runs had their own cutoff and k-meshes, with no correction. The electrons' responses are plain r²SCAN's. The spectrum is of independent electrons on a finer mesh, with the empty bands raised by HSE06's shift. Tauc's line is fitted where α is 30,000 to 200,000 per cm, and no gap is given where it ends well below the cells' lowest transitions. The index is at 633 nm, from ε∞ in a finite field, with that spectrum's dispersion.", "check_against_measurements": {"summary": "Against measurements on dense films and bulk glasses of oxides and oxynitrides, this method's mean error, and its root-mean-square error in a change, were: density 1% low and 5% (45 cases); Young's modulus 18% low and 21% (29 cases); index 1% high and 3% (34 cases); dielectric constant κ 3% low and 37% (76 cases); Tauc gap 13% low and 23% (31 cases, and 1 with no value). Over amorphous materials of all sorts, they were 1% high and 2% for 50 bond lengths, and 1% high and 13% for 53 coordination numbers. No formation energy or thermal conductivity was compared.", "properties": {"density": {"bar": "met", "least_change_taken_as_resolved": "12%"}, "Young's modulus": {"bar": "missed, with an error in a change of 21% (23% among films), against a bar of 11% and 64% for predicting no change", "least_change_taken_as_resolved": "26%"}, "refractive index": {"bar": "missed, with an error in a change of 4.1% among films, against a bar of 3.5% and 19% for predicting no change", "least_change_taken_as_resolved": "7%"}, "dielectric constant κ": {"bar": "missed, with an error in a change of 37% (45% among films), against a bar of 15% and 90% for predicting no change", "least_change_taken_as_resolved": "57%"}, "Tauc gap": {"bar": "missed, with an error in a change of 23%, against a bar of 9% and 39% for predicting no change", "least_change_taken_as_resolved": "26%"}, "mean bond length": {"bar": "missed, with an error in a change of 2.7% among films, against a bar of 2% and 22% for predicting no change", "least_change_taken_as_resolved": "4%"}, "mean coordination number": {"bar": "missed, with an error in a change of 13% (15% among films), against a bar of 10% and 69% for predicting no change", "least_change_taken_as_resolved": "17%"}}}, "atoms_in_the_cell": {"Al": 32, "La": 10, "N": 10, "O": 48}, "density_g_per_cm3": 4.068, "youngs_modulus_gpa": 110.789, "mean_coordination": 4.833, "mean_bond_length_angstrom": 2.04, "formation_energy_ev_per_atom": -2.993, "static_dielectric_constant": 12.816, "refractive_index": 1.856, "tauc_gap_ev": 4.775, "bulk_modulus_gpa": 96.26, "shear_modulus_gpa": 42.345, "electronic_dielectric_constant": 3.362, "hse06_gap_between_levels_at_gamma_ev": 4.292, "failures": [], "structure_from_the_learned_potential": {"cubic_cell_side_angstrom": 10.879, "positions_angstrom": {"Al": [[5.853, 1.114, 10.816], [7.883, 5.565, 7.528], [5.535, 0.387, 7.425], [4.272, 8.963, 7.326], [3.863, 6.724, 9.344], [10.79, 10.354, 1.084], [1.333, 2.22, 1.838], [4.631, 10.581, 4.405], [1.407, 7.62, 7.819], [8.292, 10.828, 1.897], [5.37, 9.917, 1.526], [6.357, 1.898, 2.927], [8.371, 0.286, 8.44], [0.954, 7.493, 3.119], [7.246, 8.573, 3.663], [6.725, 8.02, 6.644], [10.192, 9.389, 3.847], [2.183, 10.07, 2.621], [9.271, 3.254, 8.611], [4.941, 5.714, 6.709], [0.184, 4.749, 3.31], [2.579, 6.166, 5.065], [6.415, 9.29, 9.424], [1.055, 3.192, 9.783], [4.139, 7.947, 3.058], [8.181, 8.108, 0.756], [8.066, 5.199, 10.556], [5.645, 7.003, 0.853], [9.225, 6.653, 5.098], [9.516, 2.388, 0.481], [9.019, 7.854, 8.896], [10.813, 0.702, 9.16]], "La": [[0.305, 4.503, 6.566], [3.294, 2.915, 4.484], [0.422, 6.121, 10.543], [9.94, 1.878, 4.656], [6.927, 2.771, 5.918], [3.823, 2.782, 8.661], [4.273, 4.286, 1.027], [7.517, 5.078, 2.85], [1.639, 0.064, 6.342], [2.846, 9.936, 10.104]], "N": [[8.947, 6.855, 10.489], [6.36, 8.647, 0.361], [9.239, 1.682, 9.628], [10.77, 4.289, 8.976], [7.682, 7.688, 5.174], [5.512, 9.296, 3.379], [0.543, 9.167, 2.416], [6.665, 0.665, 1.576], [9.495, 5.023, 4.199], [2.608, 7.55, 3.92]], "O": [[0.391, 2.749, 0.455], [1.575, 4.858, 4.42], [4.973, 2.11, 6.847], [7.873, 7.473, 2.38], [9.09, 9.607, 0.892], [5.687, 3.525, 2.777], [3.942, 5.054, 5.454], [9.174, 3.058, 6.837], [8.263, 9.435, 9.057], [4.562, 8.384, 9.078], [5.155, 6.619, 2.513], [4.466, 0.119, 0.391], [5.279, 2.711, 10.419], [2.868, 2.901, 2.248], [7.942, 4.461, 8.92], [9.691, 1.008, 1.654], [1.73, 6.426, 6.605], [4.981, 7.477, 6.507], [7.874, 2.291, 3.753], [2.512, 4.044, 10.205], [4.37, 5.39, 8.323], [4.141, 6.486, 0.132], [6.527, 0.265, 9.422], [2.161, 7.145, 9.35], [7.48, 7.199, 8.07], [4.439, 10.333, 6.121], [0.572, 6.043, 2.133], [6.132, 9.444, 7.571], [1.419, 2.305, 5.812], [10.853, 10.676, 4.802], [2.445, 9.0, 7.457], [7.312, 0.832, 7.079], [10.508, 7.731, 4.425], [9.376, 5.991, 6.753], [5.32, 1.308, 4.22], [10.135, 0.135, 7.665], [0.446, 10.334, 10.282], [6.561, 5.054, 6.51], [8.499, 9.95, 3.467], [3.49, 9.123, 1.753], [1.439, 1.67, 8.927], [2.898, 10.856, 4.022], [6.592, 5.535, 0.547], [10.687, 7.755, 8.453], [4.005, 0.251, 8.469], [0.294, 2.98, 3.044], [1.514, 0.493, 1.58], [8.733, 3.947, 0.784]]}}, "structure_relaxed_by_dft": {"cubic_cell_side_angstrom": 10.886, "positions_angstrom": {"Al": [[5.861, 1.117, 10.813], [7.884, 5.558, 7.526], [5.544, 0.378, 7.449], [4.27, 8.956, 7.325], [3.851, 6.732, 9.364], [10.799, 10.364, 1.094], [1.335, 2.233, 1.827], [4.636, 10.596, 4.418], [1.397, 7.629, 7.837], [8.3, 10.84, 1.904], [5.364, 9.925, 1.533], [6.359, 1.9, 2.926], [8.388, 0.271, 8.435], [0.965, 7.5, 3.125], [7.255, 8.585, 3.672], [6.729, 8.029, 6.65], [10.207, 9.396, 3.855], [2.188, 10.093, 2.627], [9.279, 3.24, 8.604], [4.94, 5.71, 6.715], [0.173, 4.764, 3.304], [2.578, 6.171, 5.084], [6.414, 9.296, 9.434], [1.064, 3.182, 9.785], [4.146, 7.954, 3.071], [8.191, 8.119, 0.759], [8.063, 5.196, 10.56], [5.652, 7.014, 0.861], [9.228, 6.666, 5.099], [9.519, 2.384, 0.477], [9.014, 7.854, 8.897], [10.819, 0.686, 9.174]], "La": [[0.297, 4.509, 6.556], [3.306, 2.92, 4.46], [0.397, 6.116, 10.547], [9.949, 1.88, 4.618], [6.937, 2.744, 5.917], [3.82, 2.782, 8.645], [4.295, 4.287, 1.004], [7.506, 5.094, 2.862], [1.643, 0.081, 6.368], [2.848, 9.965, 10.108]], "N": [[8.942, 6.857, 10.495], [6.367, 8.664, 0.366], [9.242, 1.671, 9.631], [10.783, 4.275, 8.967], [7.692, 7.702, 5.181], [5.52, 9.313, 3.386], [0.551, 9.176, 2.419], [6.672, 0.675, 1.573], [9.487, 5.034, 4.191], [2.617, 7.554, 3.932]], "O": [[0.385, 2.753, 0.446], [1.553, 4.883, 4.426], [4.988, 2.092, 6.852], [7.878, 7.491, 2.382], [9.102, 9.617, 0.9], [5.682, 3.526, 2.785], [3.932, 5.046, 5.466], [9.176, 3.037, 6.832], [8.263, 9.435, 9.061], [4.556, 8.383, 9.08], [5.171, 6.63, 2.525], [4.48, 0.122, 0.395], [5.275, 2.707, 10.412], [2.865, 2.926, 2.232], [7.963, 4.46, 8.923], [9.704, 1.013, 1.657], [1.737, 6.429, 6.629], [4.987, 7.473, 6.501], [7.874, 2.303, 3.748], [2.524, 4.026, 10.212], [4.347, 5.405, 8.326], [4.147, 6.495, 0.142], [6.524, 0.268, 9.414], [2.147, 7.159, 9.375], [7.478, 7.193, 8.071], [4.438, 10.33, 6.13], [0.575, 6.053, 2.121], [6.123, 9.442, 7.584], [1.482, 2.328, 5.847], [10.875, 10.697, 4.791], [2.443, 9.007, 7.471], [7.322, 0.808, 7.077], [10.519, 7.738, 4.429], [9.373, 5.982, 6.744], [5.334, 1.312, 4.229], [10.155, 0.119, 7.675], [0.447, 10.332, 10.299], [6.554, 5.03, 6.521], [8.514, 9.962, 3.472], [3.499, 9.139, 1.768], [1.446, 1.646, 8.95], [2.909, 0.009, 4.023], [6.595, 5.544, 0.543], [10.678, 7.755, 8.447], [4.005, 0.26, 8.484], [0.304, 2.993, 3.043], [1.512, 0.503, 1.586], [8.737, 3.946, 0.777]]}}, "run_times": ["melt and quench on the learned potential PET-MAD-S 1.6 (with VASP's single points, to correct its pressure), 6 runs (98 to 100 atoms): 5,404 to 6,011 s each on 4 vCPUs (Intel Xeon).", "r²SCAN+rVV10 relaxation in VASP, 6 runs (98 to 100 atoms): 391 to 1,079 s each on 16 vCPUs (AMD EPYC, Intel Xeon).", "r²SCAN response to a field in VASP, 4 runs (100 atoms): 1,031 to 2,675 s each on 16 vCPUs (AMD EPYC, Intel Xeon).", "r²SCAN+rVV10 force constants in VASP, 4 runs (100 atoms): 653 to 1,198 s each on 16 vCPUs (AMD EPYC).", "r²SCAN+rVV10 elastic constants in VASP, 6 runs (98 to 100 atoms): 725 to 2,167 s each on 16 vCPUs (AMD EPYC, Intel Xeon).", "HSE06 levels in VASP, 4 runs (100 atoms): 161 to 271 s each on 16 vCPUs (AMD EPYC, Intel Xeon).", "r²SCAN optical spectrum in VASP, 4 runs (100 atoms): 593 to 936 s each on 16 vCPUs (AMD EPYC, Intel Xeon)."]}